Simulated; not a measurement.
{"formula": "Cr2Ti7O17", "space_group": "P-1", "property": "effective masses", "method": {"name": "r²SCAN+U without spin–orbit coupling or phonons, as the bare bands' conductivity masses, averaged over each edge's carriers at 300 K", "program": "The DFT code and BoltzTraP2 26.3.1"}, "notes": ["A carrier's mass is the harmonic mean over directions.", "The distance to the next band is the least at one k-point, among the states within 0.1 eV of the edge.", "The moments are held in their order, which a real crystal may have lost at 300 K. Another order, even of nearly the same energy, can halve or double a heavy mass.", "Values are capped at 50 mₑ. A heavier mass is only rough, and the interpolation's noise can make it far too light.", "These masses can depend strongly on the U, and with the same U two codes differed by a quarter in one of our tests. Real carriers in such a crystal may hop as small polarons, which are left out.", "The remaining notes are on the crystal's structure and ground state.", "In our tests on oxides, the gap in r²SCAN with a U missed measured ones by 0.5 eV on average, and was about as often too wide as too narrow.", "r²SCAN+U can choose the wrong magnetic order, or give one to a crystal that really has none."], "caution": "Some of these results are doubtful; see the notes after them.", "structure": {"cell": {"a": 5.464, "b": 7.157, "c": 14.658, "alpha": 96.88, "beta": 89.57, "gamma": 108.53}, "sites": [["Cr", "2i", 0.3108, 0.3147, 0.5353], ["Cr", "2i", 0.3227, 0.8136, 0.5368], ["Ti", "1a", 0, 0, 0], ["Ti", "1c", 0, 0.5, 0], ["Ti", "2i", 0.1716, 0.3965, 0.7661], ["Ti", "2i", 0.1719, 0.9017, 0.7673], ["Ti", "2i", 0.2364, 0.4092, 0.3511], ["Ti", "2i", 0.2478, 0.9139, 0.3431], ["Ti", "2i", 0.4157, 0.3009, 0.1182], ["Ti", "2i", 0.4173, 0.7983, 0.1143], ["O", "2i", 0.0411, 0.327, 0.4541], ["O", "2i", 0.0496, 0.6152, 0.7272], ["O", "2i", 0.0588, 0.1352, 0.125], ["O", "2i", 0.1053, 0.2619, 0.6432], ["O", "2i", 0.1239, 0.7864, 0.0375], ["O", "2i", 0.1362, 0.1142, 0.3056], ["O", "2i", 0.195, 0.7618, 0.224], ["O", "2i", 0.2274, 0.5352, 0.8928], ["O", "2i", 0.2863, 0.1864, 0.8072], ["O", "2i", 0.2917, 0.0384, 0.476], ["O", "2i", 0.2926, 0.5136, 0.0791], ["O", "2i", 0.3537, 0.6891, 0.4044], ["O", "2i", 0.3577, 0.1671, 0.9913], ["O", "2i", 0.3867, 0.9506, 0.6614], ["O", "2i", 0.4617, 0.914, 0.8458], ["O", "2i", 0.4625, 0.6057, 0.5726], ["O", "2i", 0.4755, 0.4406, 0.2434]], "relaxed_in": "r²SCAN+U (U = 1 eV on Cr and 1.4 eV on Ti)", "starting_structure": "a calculated one from the Open Quantum Materials Database"}, "values": {"electron_mass_mₑ": 2.2, "electron_masses_by_direction_mₑ": {"at 6° from b": 0.86, "at 6° from the normal to the bc plane": 5.2, "normal to the ab plane": "over 50"}, "electron_density_of_states_mass_mₑ": 5.0, "effective_density_of_conduction_states_at_300_K_per_cm3": 2.8e+20, "distance_to_the_next_conduction_band_of_its_spin_eV": 0.0, "hole_mass_mₑ": 28, "hole_masses_by_direction_mₑ": {"along b": 9.9, "at 2° from the normal to the bc plane": "over 50", "normal to the ab plane": "over 50"}, "hole_density_of_states_mass_mₑ": 9.6, "effective_density_of_valence_states_at_300_K_per_cm3": 7.5e+20, "distance_to_the_next_valence_band_of_its_spin_eV": 0.24}, "ground_state": {"method": "r²SCAN+U", "program": "dft", "energy_above_hull_meV_per_atom": 23, "magnetic_order": "antiferromagnetic"}, "notes_on_the_results": {"notes": ["Electrons: 0.86 mₑ at 6° from b, 5.21 at 6° from the normal to the bc plane and 510 normal to the ab plane, with a harmonic mean of 2.21. Their density-of-states mass, with all bands and valleys, is 4.97 mₑ. At the edge's own wavevector, the next band of its spin lies 0.01 eV higher. Among the states within 0.1 eV of the edge, that vertical distance falls to zero.", "Holes: 9.90 mₑ along b, 210 at 2° from the normal to the bc plane and 3300 normal to the ab plane, with a harmonic mean of 28.3. Their density-of-states mass, with all bands and valleys, is 9.63 mₑ. At the edge's own wavevector, the next band of its spin lies 0.38 eV lower. Among the states within 0.1 eV of the edge, that vertical distance falls to about 0.24 eV.", "The magnetic cell is twice as large as the crystal's primitive cell. That folds the bands, so the next band can be the same one, brought from another wavevector."], "on_the_method": {"known_error": "We have no test on magnets or on bands as narrow as its holes', whose masses depend strongly on the functional and the U, and whose real carriers often hop as small polarons."}}, "run_times": {"this_property": ["r²SCAN+U single point with band energies, 12 runs (104 atoms, 48 k-points, spin-polarised): from 2.9 min (bands at 1 k-point) to 13 min (bands at 108 k-points) on 16 vCPUs, summing to 79 min.", "BoltzTraP2, band interpolation and Boltzmann transport (104 atoms, 42 bands, 431 irreducible k-points): 7 s on 4 vCPUs (Intel Xeon).", "Together these used 21 vCPU-hours."]}}